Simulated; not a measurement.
{"film": "amorphous In–Ga–Zn oxide (In:Ga:Zn = 3:2:1)", "defect": "one added H", "method": "Plane-wave PAW DFT in VASP 6.6.1, with the potentials In_d, Ga_d_GW, Zn, O and H, at 450 eV, in a periodic amorphous cell of about 72 metal atoms, made self-consistent at the one k-point (¼, ¼, ¼). Each run begins with a rough one in PBEsol, which in a charged cell gives a BRMIX warning, as it starts from neutral atoms. Every run is a single point at a structure that r²SCAN relaxed in our DFT code, in a cell that a learned potential had quenched. A defect's structure is a minimum from a search about one site. It needn't be the lowest there, nor its charge the stable one. The cell has one defect for about 100 O, and a uniform background cancels any charge. Its O are matched to the perfect film's by the least movement, which also names any vacant site, and a distance from the defect is from the nearest of that site and its H. r²SCAN and LAK are meta-GGAs, and HSE06 is a screened hybrid. A shift is a core electron's binding energy, as XPS sees it, less its element's mean in the perfect cell. An initial-state shift has no hole, and is that of the depth of r²SCAN's 1s level, for the metals too. A shift with the hole comes from the cost in total energy of taking an electron from one atom's O 1s, In 3d, Ga 2p or Zn 2p shell and out of the cell, while the valence electrons relax, without spin, and the atoms and the other core electrons are held. That cost less the 1s level's depth is set against its mean over eight O, or two atoms of that metal, drawn at random from the perfect cell, and the difference is added to the initial-state shift. A defect's cell is aligned with the perfect one on the levels of the half of the atoms that lie furthest from the defect. The atoms described are any hydroxyl's O, the nearest metal to any H on metal and, where electrons are trapped, the nearby metal or pair of metals whose spheres gain most s electrons in r²SCAN. Beside an H, those must also match the metals that hold the electrons in our DFT code. If that leaves no O or no metal, the most changed one is added, which is that within 4 Å whose 1s level the defect moves most, up or down. In, Ga and Zn count as bonded to O within 2.65, 2.35 and 2.5 Å, and to H within 2.45, 2.2 and 2.25, and H to O within 1.3.", "film's_making": "The film is modelled by 8 cubic, periodic and stoichiometric cells of 174 atoms, with no surface and no hydrogen of their own. A learned potential cooled each from a melt, at 10 K/ps from 1,900 to 700 K, at no pressure. r²SCAN relaxed the cells to zero pressure, though a cube keeps a shear stress of about 1 GPa, and aged them: it put a vacancy (neutral, and +2) or a proton at each O, or a hydride beside each metal atom, relaxed, undid that and relaxed again, and kept any form that was over 0.04 eV lower with no O–O or metal–metal bond. A wider search can still find lower ones. A sputtered or ALD film isn't made so, and its structure may differ.", "known_errors": "An initial-state shift can have the wrong sign beside a defect: in our first 450 or so defects, r²SCAN's hole added 0.4 to 1.0 eV at a hydroxyl, and took 0.3 to 1.0 eV from a metal with trapped electrons, 0.2 ± 0.1 from a hydride's metal and 0.1 ± 0.2 from an O beside a vacancy. Beside a charged defect that was alone, with no free carriers, the shifts would be roughly 0.2 eV higher for each positive charge and lower for each negative one, which can be 100% of them, and that isn't added. The few drawn atoms leave the zero of the shifts with a hole unsure by about 0.04 eV, or 8% of a shift of 0.5 eV. In five defects' cells, a cutoff of 600 eV or four k-points moved r²SCAN's shifts by at most 0.01 eV, or 2% of their mean size. Between gases, such shifts were within about 5% of those of PySCF with all electrons, though each metal had only two or three gases. No larger cell was tried, and no second code has repeated a film.", "lab_check": "Against hydroxyls' measured O 1s shifts in eight crystalline hydroxides and oxyhydroxides, r²SCAN's were 14% (0.16 eV) off on average, mostly too small, which passes our bar of 25%. LAK's and HSE06's were 12% off. In amorphous InGaZnO₄, ZnGa₂O₄ and ZnAl₂O₄, seven separations of O 1s from a metal's line, less the same in that metal's own oxide, were 92% (0.23 eV) off in r²SCAN, which misses that bar, though the sources themselves scatter by 0.1 to 0.3 eV. The shifts of metal–metal bonds in GaSe and InSe had the right sign and were 33% too small, but are too few for a test. No shift at a vacancy or a hydride was checked.", "series": "XPS shifts: added H atoms in amorphous In–Ga–Zn oxide (In:Ga:Zn = 3:2:1)", "cell": {"name": "cell 7, site 76", "atoms_with_no_defect": "In36 Ga24 Zn12 O102", "side_Å": 13.07, "film's_density_g/cm³": 6.15}, "charge": "+1", "hydrogen_is": "a hydroxyl", "atoms_within_4_Å_of_the_defect_or_described_below,_by_their_numbers_in_this_cell,_xyz_in_Å": "H 174: 0.00 0.00 0.00; O 99: -0.98 0.01 -0.15; O 172: 1.52 -0.17 0.87; Ga 54: -1.57 0.11 -1.91; In 14: -1.98 1.18 1.42; Zn 63: 1.91 -2.02 0.16; O 86: 0.81 -2.35 -1.45; Ga 40: 2.73 1.26 0.79; O 144: -0.24 0.69 -3.04; In 31: 1.10 0.09 2.94; O 168: 2.09 2.39 -0.48; O 76: -0.63 1.33 3.00; Ga 46: -0.97 -2.83 -1.56; O 84: -0.97 3.32 0.74; O 80: -2.01 -1.60 -2.51; In 4: -1.37 -2.96 1.62; O 154: 0.80 -3.41 1.08; O 157: 2.60 -0.03 -2.62; O 133: -1.21 -1.64 3.18; O 155: -3.41 1.80 -0.05; Ga 57: 1.15 -0.24 -3.70; O 148: -3.44 -0.17 1.92; O 121: -2.07 -3.37 -0.25; In 9: 0.71 3.91 -0.27", "about_this_form": ["The film doesn't go back once this defect is undone, so its changes include a lasting rearrangement."], "atoms": [{"line": "O 1s of atom 99", "is": "a hydroxyl's O", "neighbours_(and_how_many_O_each_metal_has)": "Ga at 1.86 Å (4 O), In at 2.19 Å (6 O); H at 0.995 Å", "from_the_defect_Å": 1.0, "in_the_perfect_film": "Ga at 1.82 Å (4 O), In at 2.15 Å (6 O), In at 2.36 Å (6 O)", "moved_from_there_Å": 0.54, "initial-state_shift_in_r²SCAN_eV": 1.32, "of_which_the_change_from_the_perfect_film_eV": 1.28, "shift_with_the_hole_eV": {"r²SCAN": 2.08, "LAK": 2.23, "HSE06": 2.12}}, {"line": "Zn 2p of atom 63", "is": "the most changed metal within 4 Å", "neighbours": "O at 1.98, 1.99, 2.01 and 2.01 Å; nearest metal Ga at 3.29 Å", "from_the_defect_Å": 2.78, "in_the_perfect_film": "O at 1.94, 1.97, 1.99 and 2.02 Å; nearest metal Ga at 3.29 Å", "moved_from_there_Å": 0.06, "initial-state_shift_in_r²SCAN_eV": 0.17, "of_which_the_change_from_the_perfect_film_eV": 0.56, "shift_with_the_hole_eV": {"r²SCAN": 0.29, "LAK": 0.3, "HSE06": 0.32}}], "other_atoms_within_4_Å": {"columns": "the atom (and its neighbours), its distance from the defect in Å, its initial-state shift in r²SCAN, and the change in that from the perfect film, in eV", "rows": ["O 172 (InGaZn) 1.77 0.40 0.51", "Ga 54 (4 O) 2.47 0.55 0.30", "In 14 (6 O) 2.71 -0.17 -0.01", "O 86 (InGaZn) 2.88 0.01 0.21", "Ga 40 (4 O) 3.11 0.37 0.17", "O 144 (InGa2) 3.12 0.34 0.08", "In 31 (5 O) 3.14 0.35 0.10", "O 168 (InGaZn) 3.21 0.52 0.04", "O 76 (In3) 3.34 0.10 0.13", "Ga 46 (4 O) 3.38 0.25 0.13", "O 84 (In4) 3.54 0.22 -0.06", "O 80 (In2Ga2) 3.59 0.57 0.23", "In 4 (5 O, was 6 O) 3.64 0.38 -0.02", "O 154 (In2GaZn, was InGaZn) 3.67 0.40 0.90", "O 157 (Ga2Zn) 3.69 0.54 0.08", "O 133 (In2Ga) 3.77 0.56 0.48", "O 155 (In3Ga) 3.86 -0.09 0.03", "Ga 57 (4 O) 3.89 0.24 0.02", "O 148 (In3, was In4) 3.94 -0.61 -0.40", "O 121 (InGa2) 3.97 0.17 0.21", "In 9 (4 O) 3.99 0.18 0.03"]}, "initial-state_shifts_in_r²SCAN_of_the_cell's_101_O_other_than_a_hydroxyl's": {"mean_change_from_the_perfect_film_of_the_13_within_4_Å_eV": 0.19, "greatest_eV": {"here": 0.89, "at_the_same_sites_in_the_perfect_film": 0.69}, "number_over_+0.8_eV": {"here": 1, "at_the_same_sites_in_the_perfect_film": 0}}, "rough_addition_to_the_shifts_beside_the_defect_if_it_were_alone,_with_no_background_or_free_carriers,_as_a_point_charge_in_the_film's_calculated_static_permittivity_eV": 0.18, "mean_seconds_for_one_hole_on_16_vCPUs,_with_the_last_two_starting_from_r²SCAN's_orbitals": {"the start in PBEsol": 338, "r²SCAN": 444, "LAK": 542, "HSE06": 3279}, "run_times": ["r²SCAN ground state, with core levels and field gradients, in VASP, 2 runs (174 to 175 atoms): 680 to 1,096 s each on 16 vCPUs (AMD EPYC, Intel Xeon).", "single points with a core hole in r²SCAN, then LAK, then HSE06, in VASP, 2 runs (175 atoms): 3,991 to 5,221 s each on 16 vCPUs (AMD EPYC, Intel Xeon).", "LAK ground state, with core levels and field gradients, in VASP (175 atoms): 674 s on 16 vCPUs (Intel Xeon).", "HSE06 ground state, with core levels and field gradients, in VASP (175 atoms): 3,771 s on 16 vCPUs (AMD EPYC)."]}